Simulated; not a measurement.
{"formula": "K3TaPo3Se", "space_group": "R3m", "property": "relaxed structure and formation energy", "method": {"name": "r²SCAN+rVV10", "program": "our DFT code", "known_error": "On compounds with a large volume per atom in our tests, it missed measured formation enthalpies by 0.06 eV per atom and volumes by 1.7% on average."}, "notes": ["One compound that might be among its lowest competing phases, Ta₂₁Po₁₃ (structure by analogy, space group P6mm, with 136 atoms in its primitive cell), went uncalculated, so the energy above the hull may be too low.", "A learned potential took the relaxation's first steps, and DFT finished it. No distortion of lower symmetry was looked for, except any that an order of spins or orbitals brings, so the crystal may be unstable against one.", "The values with spin–orbit coupling rest on a further run, with no atom moved. All the others leave it out. In our tests on six compounds, our DFT code and VASP differed by 0.01 eV per atom on average in the coupling's effect on the formation energy.", "The hull is built from a list of measured and predicted phases of these elements, in the same method. Most of those were relaxed by a learned potential and then loosely by DFT, which in a few left the potential's cell as it was.", "In our tests the cohesive energies of 22 transition metals missed by 0.4 eV per atom on average, and a compound carries its elements' errors in proportion.", "Without spin–orbit coupling, which lowers free atoms of Tl, Pb, Bi and Po, the cohesive energy is too high.", "The density takes Po's mass number as 209.", "Our list of phases has no other structure of this formula, so none was compared.", "Nearly all the compounds of Po from which the hull is built are copies of like elements' compounds, so a missing competing phase is likelier than usual.", "Polonium has no stable isotope, so this crystal is radioactive.", "Without spin–orbit coupling, the gap in r²SCAN+rVV10 of a compound of Pb, Bi or Po can be far wider than the real one, as it is in PbTe and Bi₂Te₃.", "With spin–orbit coupling a gap in r²SCAN+rVV10 is usually too narrow, so it needn't be nearer the real one than the gap without."], "caution": "Some of these results are doubtful; see the notes after them.", "values": {"formation_energy_eV_per_atom": -0.838, "energy_above_hull_meV_per_atom": 28, "cohesive_energy_eV_per_atom": 3.48, "band_gap_eV": 1.24, "gap_is_direct": true, "least_direct_gap_eV": 1.24, "density_g_per_cm3": 5.44, "volume_Å3_per_atom": 38.33, "magnetic_order": "none", "formation_energy_with_spin_orbit_eV_per_atom": -0.782, "band_gap_with_spin_orbit_eV": 0.86, "least_direct_gap_with_spin_orbit_eV": 0.86, "dimensions_of_bonding": 3, "is_polar": true, "nearest_neighbours_Å": {"Ta–Se": 2.37, "Ta–Po": 2.73, "K–Se": 3.23}, "neighbours": {"K": "1 Se at 3.23 Å [1 more Se at 4.66 Å]", "Ta": "1 Se at 2.37 Å and 3 Po at 2.73 Å", "Po": "1 Ta at 2.73 Å", "Se": "1 Ta at 2.37 Å and 3 K at 3.23 Å"}, "shortest_distances_of_other_pairs_Å": {"K–Po": 3.58}, "lowest_mixture_of_other_formulas": [{"formula": "KPo", "space_group": "Pbam", "share_of_atoms": 0.6, "formation_energy_eV_per_atom": -0.887, "structure_is_by_analogy": true}, {"formula": "KTa2Se4", "space_group": "P-6m2", "share_of_atoms": 0.175, "formation_energy_eV_per_atom": -1.128, "structure_is_from": "our own calculations"}, {"formula": "K2Po3", "space_group": "Pnma", "share_of_atoms": 0.125, "formation_energy_eV_per_atom": -0.755, "structure_is_by_analogy": true}, {"formula": "Ta3Se", "space_group": "P4/nmm", "share_of_atoms": 0.1, "formation_energy_eV_per_atom": -0.413, "structure_is_from": "our own calculations"}], "energy_above_that_mixture_meV_per_atom": 28}, "structure": {"cell": {"a": 12.155, "c": 7.19}, "sites": [["K", "9b", 0.1526, 0.8474, 0], ["Ta", "3a", 0, 0, 0.6299], ["Po", "9b", 0.1228, 0.8772, 0.5095], ["Se", "3a", 0, 0, 0.959]], "relaxed_in": "r²SCAN+rVV10", "before_relaxation": {"source": "a guess, made by putting other elements into another crystal's structure, with its cell estimated from like compounds, by learned potentials and a fit to DFT's volumes", "space_group": "R3m", "cell": {"a": 12.185, "c": 7.179}, "sites": [["K", "9b", 0.1528, 0.8472, 0], ["Ta", "3a", 0, 0, 0.6328], ["Po", "9b", 0.122, 0.878, 0.5111], ["Se", "3a", 0, 0, 0.9641]]}}, "notes_on_the_results": {"notes": ["The strongest bonds, judged by their lengths, form a three-dimensional network only if contacts that aren't among the listed neighbours are counted too, of which the shortest is K–Po at 3.60 Å.", "The formation energy is relative to bcc K, bcc Ta, simple cubic Po and trigonal Se.", "The relaxed crystal is itself among the listed phases, one built by analogy with a form of K₃TaTe₃Se.", "No moments survive from a start with parallel spins.", "The band gap is direct, at the zone-boundary point k = (0, 1, 0.5). Here k is in the reciprocal axes of the conventional cell."]}, "run_times": {"relaxation_and_ground_state": ["The learned potential PET-MAD, first guess at the structure, which DFT may not use (8 atoms): 14 s on 4 vCPUs (Intel Xeon).", "Our DFT code, r²SCAN+rVV10 single point, 2 runs (8 atoms): 32 s (3×3×3 k-mesh) and 53 s (32 k-points, spin-polarised) on 4 vCPUs.", "Our DFT code, r²SCAN+rVV10 relaxation (8 atoms, 32 k-points, 14 steps): 7.0 min on 4 vCPUs (Intel Xeon).", "Our DFT code, r²SCAN+rVV10 relaxation (8 atoms, 135 k-points, 3 steps): 43 s on 16 vCPUs (Intel Xeon).", "Our DFT code, r²SCAN+rVV10 single point with band energies, 2 runs (8 atoms, 32 k-points): 40 s (bands at 3 k-points) and 51 s (bands at 33 k-points) on 4 vCPUs (Intel Xeon).", "Our DFT code, r²SCAN+rVV10+SOC single point with band energies, 2 runs (8 atoms, 3×3×3 k-mesh): 49 s (bands at 9 k-points) and 2.7 min (with a search for the band edges over many further k-points) on 16 vCPUs (Intel Xeon).", "Together these used 1.8 vCPU-hours."]}}